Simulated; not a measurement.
{"formula": "SrPt2Au4", "space_group": "I4/mmm", "property": "orbital make-up of the electronic states", "method": {"name": "r²SCAN, with Löwdin's projections of the states", "program": "our DFT code", "known_error": "In our tests on 61 crystals, our DFT code and VASP agreed within 0.05 eV on a centre and 1 point on a share nine times in ten, but another choice of orbitals often changes a share by 10 to 60% of itself, and typically moves a centre by 0.1 eV, or by 0.3 for an early metal's d and 0.7 for a metal's p."}, "notes": ["Our DFT code projects the states on free atoms' orbitals, made orthogonal by Löwdin's method, and our own script averages over energy, so counts and shares are approximate.", "A shell's centre is the mean energy of the middle 80% of its filled states, over all its element's atoms, and its marks are the means around their 10% and 90% points. Its count includes its share of the bonds, so a formally empty shell has one too.", "Energies are from the Fermi level, and states are counted down to −12 eV. A shell may have gaps between its marks, so its centre is a mean and needn't be a level. Weight in a distant band can pull a mark far out, and the centre too.", "Densities of states are of both spins, and are converged to about 5%, except beside narrow peaks and in dips. Those at the Fermi level are averaged over about 0.1 eV, so beside a steep edge they take in its tail.", "The rest of the states lies in shells that aren't named, such as most elements' outer s, or in no orbital, as between the atoms. Most metals' empty p shells aren't projected on, so their neighbours' counts and shares take in part of that weight.", "The empty d shell of Sr is projected on for the shares, and not for the counts.", "The d shell of Sr is wide enough to take in part of the neighbours' states, so its weight at the Fermi level can be too high.", "These states are calculated without spin–orbit coupling, which would split Au 5d and Pt 5d."], "structure": {"cell": {"a": 6.989, "c": 5.476}, "sites": [["Sr", "2a", 0, 0, 0], ["Pt", "4d", 0, 0.5, 0.25], ["Au", "8h", 0.3014, 0.3014, 0]], "relaxed_in": "r²SCAN", "starting_structure": "a calculated one from the Alexandria database"}, "values": {"filled_shells": {"Pt 5d": {"electrons_per_atom": 9.2, "centre_eV": -2.54, "lower_mark_eV": -5.4, "upper_mark_eV": -0.7}, "Au 5d": {"electrons_per_atom": 9.8, "centre_eV": -4.31, "lower_mark_eV": -5.8, "upper_mark_eV": -2.2}}, "states_at_the_fermi_level_per_eV_per_atom": 0.39, "mean_states_per_eV_per_atom_in_ranges_from_the_fermi_level": {"−1.5 to 0 eV": 0.78, "−0.3 to 0 eV": 0.51, "0 to 0.3 eV": 0.27, "0 to 1.5 eV": 0.32}, "shares_at_the_fermi_level_percent": {"Pt 5d": 45, "Au 5d": 17, "Sr 4d": 9, "the rest": 29}, "states_at_the_fermi_level_per_eV_per_atom_of_its_element": {"Sr 4d": 0.24, "Pt 5d": 0.62, "Au 5d": 0.11}}, "ground_state": {"method": "r²SCAN", "program": "our DFT code", "energy_above_hull_meV_per_atom": 57, "magnetic_order": "none"}, "notes_on_the_results": {"notes": ["Within 1.5 eV of the Fermi level the density of states, per eV and atom and averaged over about 0.1 eV, is highest (1.03) at the lower end of that range. Within 1.5 eV of the Fermi level it is lowest (0.19) at +0.35 eV."]}, "run_times": {"this_property": ["Our DFT code, r²SCAN single point with density of states, 2 runs (7 atoms, 8×8×8 k-mesh, 15×15×15 k-mesh for the density of states): 14 to 15 s each on 16 vCPUs (AMD EPYC).", "Of these, the runs added for the analysis of the shells (methods run: r²SCAN) used 3.7 vCPU-minutes.", "Of these, the runs added for the analysis of the Fermi level (methods run: r²SCAN) used 4.0 vCPU-minutes.", "A calculation may also rest on runs that weren't added for it."]}}